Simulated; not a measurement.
{"formula": "Yb2PdGe6", "space_group": "Cmce", "property": "optical response and colour of a metal", "method": {"name": "r²SCAN", "program": "dft", "known_error": "In our tests on 21 metals, its reflectance near 633 nm missed the measured one by 4 percentage points in the median, but by 19 to 28 in copper, TiN and AuAl₂, and in an earlier test by 38 in VN."}, "notes": ["The spectrum is that of independent particles, without local fields or spin–orbit coupling. The free electrons' damping isn't calculated, but taken as 0.1 eV. The transitions between bands are smeared by 0.1 eV, and their lifetimes, which would smooth peaks and dips, are left out.", "A reflectance is a flat surface's at normal incidence, and the colour is that of its mirror reflection in daylight. They and ε are means over polarisations. The film is free-standing and has that mean ε, and the sunlight is AM1.5G. The sphere is far smaller than the wavelength, and a value for a range is a mean over photon energy.", "Correlation, which makes the electrons of a narrow f band heavier, is left out, so the real plasma energies are probably lower. r²SCAN misplaces the f levels of Yb, so the transitions from or to them are unreliable.", "The lowest plasmon is taken as the first energy at which ε₁ rises through zero with an ε₂ under 2, or under 5 if that zero is sharp. The strongest peak of energy loss can lie far higher. Over 8 eV ε₁ often grazes zero, so the plasmon can be many eV wide, and another zero could have counted. Its energy hasn't been tested against measurement.", "The remaining notes are on the crystal's structure and ground state.", "r²SCAN binds trivalent Yb too weakly, by about 0.6 eV for each Yb atom beyond its usual error, and divalent YbCl₂ by 0.4, in our tests against measurement. It also puts Yb's filled 4f levels too high, which narrows the gap of a compound of divalent Yb or closes it."], "caution": "The crystal's structure or ground state is in some doubt; see the notes after the results.", "structure": {"cell": {"a": 8.193, "b": 7.999, "c": 21.957}, "sites": [["Yb", "16g", 0.249, 0.1249, 0.0829], ["Pd", "8f", 0, 0.125, 0.6422], ["Ge", "8f", 0, 0.0955, 0.1942], ["Ge", "8f", 0, 0.1211, 0.9625], ["Ge", "8f", 0, 0.1293, 0.53], ["Ge", "8f", 0, 0.1545, 0.3064], ["Ge", "16g", 0.2233, 0.1249, 0.8059]], "relaxed_in": "r²SCAN", "starting_structure": "a measured one from the Crystallography Open Database"}, "values": {"unscreened_plasma_energy_of_free_electrons_eV": 2.21, "least_unscreened_plasma_energy_over_polarisations_eV": 1.83, "polarisation_of_plasmon_and_onset": "along b", "lowest_plasmon_eV": 15.49, "interband_onset_eV": null, "reflectance_percent": {"450 nm": 53, "550 nm": 51, "633 nm": 51, "650 nm": 51}, "permittivity_at_633_nm": {"ε1": 7.3, "ε2": 22}, "interband_ε2": {"0.5 eV": 52, "0.75 eV": 37, "1 eV": 27, "1.25 eV": 23, "1.5 eV": 21, "2 eV": 22, "3 eV": 17, "5 eV": 9.4}, "colour_CIELAB": {"L*": 77, "a*": 0, "b*": -2, "C*": 2}, "sunlight_absorbed_by_an_opaque_piece_percent": 47, "daylight_through_a_10_nm_film_percent": 20, "width_of_hyperbolic_range_eV": 0.0, "absorption_of_a_small_sphere_in_water_um2_per_um3": {"400 to 700 nm": 11, "700 to 1350 nm": 5.1}, "mean_interband_ε2_from_800_to_2500_nm": 31}, "ground_state": {"method": "r²SCAN", "program": "dft", "energy_above_hull_meV_per_atom": 3, "magnetic_order": "none", "kind_of_order_is_decided_in_this_method": false}, "notes_on_the_results": {"notes": ["The free electrons' plasma energy is 2.21 eV (2.1 along a, 2.6 along b and 1.8 along c). The plasmon is given for light polarised along b, where the crystal conducts best. That polarisation's ε₁ first rises through zero at 0.51 eV, but with an ε₂ of 69 that is too damped to count as a plasmon. The lowest zero that is sharp, or has little loss, is the plasmon at 15.49 eV.", "For light polarised along b, the ε₂ of the transitions between bands is already over 1 at 0.3 eV, the lowest energy that is looked at, so no onset is given. A clear window, in which it stays under 1 just above the plasmon, is looked for only where the plasmon lies under 5 eV.", "At 633 nm, by axis, ε is 6.1 + 27i along a, 6.8 + 24i along b and 8.9 + 17i along c. Depending on the polarisation, it reflects 55% along a, 53% along b and 45% along c, a contrast of 10 points.", "The absorption of a small sphere of it in water has no strong, clear peak between 0.5 and 5 eV, but rises to 58 μm² per μm³ by 5 eV. The sphere's plasmon needs ε₁ near −3.5 and a small ε₂.", "From 2.58 eV to 4.32 eV, ε₁ is negative for one polarisation and positive for another, and that is the widest of several such stretches. But to count as hyperbolic it has to be larger in size than ε₂ in both, and no such range is 0.05 eV wide. Within that stretch it comes nearest at 2.97 eV, where ε is −4.8 + 17i along a, −2.7 + 19i along b and 5.0 + 17i along c.", "The remaining notes are on the crystal's structure and ground state.", "The magnetic order is undecided, since the lowest states are too close to rank with confidence.", "Spin–orbit coupling takes the ground state's density of states at the Fermi level from 0.61 to 1.80 per eV per atom. So large a change may come from a sharp peak, and is then unreliable."]}, "run_times": {"this_property": ["r²SCAN single point with independent-particle optics (36 atoms, 100 k-points, 569 bands, k·p interpolation between the k-points): 9.9 min on 16 vCPUs (Intel Xeon)."]}}